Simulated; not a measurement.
{"formula": "Na2InGaTe4", "space_group": "I-4", "property": "spin–orbit splittings at the band edges", "method": {"name": "r²SCAN with spin–orbit coupling", "program": "dft", "known_error": "In our tests on 11 semiconductors with no atom heavier than tellurium, r²SCAN's split-off energies were typically 5% under the measured ones (in Carrier and Wei, arXiv:cond-mat/0403409), while its gaps are usually too narrow, and its spin splittings have had only one test against measurement (Sakano et al., arXiv:1205.3005)."}, "notes": ["The bands, and so the gap, were made self-consistent with spin–orbit coupling, with no atom moved.", "Coordinates of k are in the reciprocal axes of the conventional cell.", "The remaining notes are on the crystal's structure and ground state.", "The gap in r²SCAN+rVV10 is typically 20 to 30% too narrow, by our tests.", "With spin–orbit coupling a gap in r²SCAN+rVV10 is usually too narrow, so it needn't be nearer the real one than the gap without."], "caution": "Some of these results are doubtful; see the notes after them.", "values": {"r²SCAN_gap_without_the_coupling_eV": 1.9, "r²SCAN_gap_with_the_coupling_eV": 1.74, "valence_top_at": "near k = (0.02, 0.02, 0)", "conduction_bottom_at": "Γ", "valence_spin_splitting_meV": 14, "valence_spin_splitting_coefficient_α_eV_Å": 0.28, "conduction_spin_splitting_meV": 0, "conduction_spin_splitting_coefficient_α_eV_Å": "under 0.05"}, "structure": {"cell": {"a": 7.228, "c": 10.73}, "sites": [["Na", "2a", 0, 0, 0], ["Na", "2c", 0, 0.5, 0.25], ["In", "2b", 0, 0, 0.5], ["Ga", "2d", 0, 0.5, 0.75], ["Te", "8g", 0.2067, 0.2626, 0.6299]], "relaxed_in": "r²SCAN+rVV10", "starting_structure": "a calculated one from the Alexandria database"}, "ground_state": {"method": "r²SCAN+rVV10", "program": "dft", "energy_above_hull_meV_per_atom": 24, "magnetic_order": "none"}, "notes_on_the_results": {"notes": ["Without the coupling, the valence edge at Γ has three levels within 481 meV. With it, the second pair of levels there lies 376 meV lower than the first, and the third 1.08 eV lower. The closest fit to one threefold level has a split-off energy of 814 meV. That doesn't count as a value, since levels so far apart may be unrelated, and fit by chance.", "Without the coupling, the conduction edge isn't a threefold level that lies clear of the other bands, so it gets no split-off energy.", "Spins at the valence edge: the band's two branches lie 14 meV apart. The edge lies 0.026 Å⁻¹ from Γ, where time reversal makes them meet, and 2.9 meV higher than the band there. Near Γ they part by 2αk, with a linear coefficient α of 0.28 eV Å across [0 0 1] and next to nothing along it. The spins turn the opposite way to k as k goes round the point, in Dresselhaus's pattern. Their component along any one axis makes up at most 50% of their squared length, with each direction of k weighted by its splitting squared. Rashba's pattern makes up 0% of the spins' squared length, with the same weights.", "Spins at the conduction edge: the band's two branches lie within 1 meV of each other. Near Γ they have no splitting that is linear in k, or one with a coefficient under 0.05 eV Å. The fit gives about 0.038, which is too small to be resolved here."]}, "run_times": {"this_property": ["r²SCAN single point, 2 runs (8 atoms): 14 s (4×4×4 k-mesh) and 19 s (5×5×5 k-mesh) on 4 vCPUs (Intel Xeon).", "r²SCAN single point with band energies, 2 runs (8 atoms, 4×4×4 k-mesh): 11 s (bands at 3 k-points) and 38 s (bands at 53 k-points) on 4 vCPUs (Intel Xeon).", "r²SCAN+SOC single point with band energies (8 atoms, 4×4×4 k-mesh, with a search for the band edges over many further k-points): 29 s on 16 vCPUs (Intel Xeon).", "Together these used 13 vCPU-minutes."]}}